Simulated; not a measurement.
{"formula": "ErFe4Ge2", "space_group": "Pnnm", "property": "magnetic moments under pressure", "method": {"name": "r²SCAN, from cells of slightly less and more volume with the shape and atoms relaxed, at 0 K", "program": "our DFT code", "known_error": "In our tests of r²SCAN on three strongly magnetic metals, the net moment's fall with pressure was within 12% of the measured one in two of them, but three times too small in YFe₂, and in 29 crystals whose d ln m/d ln V was 1 or more, another meta-GGA found no magnetic order in half, and typically differed by a factor of two in the rest; none of those tests used our PAW files with 4f in the core."}, "notes": ["The remaining notes are on the crystal's structure and ground state.", "Er is calculated as trivalent, with its 4f electrons held in the core, so their moment and levels are left out. Its PAW file is pslibrary's, regenerated with an added f projector that was set by agreement with VASP.", "r²SCAN puts the magnetic metals Cr, Fe and Co too low in energy beside many of their compounds, so one that has been made can seem unstable, most of all where that element is among its competing phases.", "r²SCAN can give a metal moments that are too large, or that the real one lacks, and can choose the wrong order."], "values": {"log_moment_slope_with_log_volume": 0.79, "hydrostatic_bulk_modulus_GPa": 123}, "structure": {"cell": {"a": 6.663, "b": 7.686, "c": 4.054}, "sites": [["Er", "2a", 0, 0, 0], ["Fe", "4g", 0.1419, 0.3768, 0], ["Fe", "4g", 0.44, 0.1468, 0], ["Ge", "4g", 0.2528, 0.6843, 0]], "relaxed_in": "r²SCAN", "starting_structure": "a calculated one from the Materials Project"}, "ground_state": {"method": "r²SCAN", "program": "our DFT code", "energy_above_hull_meV_per_atom": 34, "magnetic_order_without_4f_moments": "ferromagnetic"}, "notes_on_the_results": {"notes": ["With 2% less and more volume (steps of 0.02 in ln V), and the shape and atoms relaxed, in the same magnetic order, the pressure changes by +2.57 and −2.34 GPa, which is a bulk modulus of 123 GPa. Each 1% of volume changes a by 0.43%, b by 0.37% and c by 0.20%.", "The integral of the spin density's size, which is 1.64 μB per atom, changes by −1.59% when squeezed and by +1.57% when stretched, so d ln m/d ln V is 0.79. The net moment changes by −0.148 and +0.149 μB per formula unit."]}, "run_times": {"this_property": ["Our DFT code, r²SCAN relaxation in a fixed cell, 6 runs (14 atoms, 450 k-points, spin-polarised): from 27 s (2 steps) to 65 s (4 steps) on 16 vCPUs (AMD EPYC), summing to 5.2 min."]}}